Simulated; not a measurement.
{"formula": "CaTaIr2Al", "space_group": "I-4m2", "property": "orbital make-up of the electronic states", "method": {"name": "r²SCAN, with Löwdin's projections of the states", "program": "our DFT code", "known_error": "In our tests on 61 crystals, our DFT code and VASP agreed within 0.05 eV on a centre and 1 point on a share nine times in ten, but another choice of orbitals often changes a share by 10 to 60% of itself, and typically moves a centre by 0.1 eV, or by 0.3 for an early metal's d and 0.7 for a metal's p."}, "notes": ["Our DFT code projects the states on free atoms' orbitals, made orthogonal by Löwdin's method, and our own script averages over energy, so counts and shares are approximate.", "A shell's centre is the mean energy of the middle 80% of its filled states, over all its element's atoms, and its marks are the means around their 10% and 90% points. Its count includes its share of the bonds, so a formally empty shell has one too.", "Energies are from the Fermi level, and states are counted down to −12 eV, or −17 for Ta 5d and Al 3p. A shell may have gaps between its marks, so its centre is a mean and needn't be a level. Weight in a distant band can pull a mark far out, and the centre too.", "Densities of states are of both spins, and are converged to about 5%, except beside narrow peaks and in dips. Those at the Fermi level are averaged over about 0.1 eV, so beside a steep edge they take in its tail.", "The rest of the states lies in shells that aren't named, such as most elements' outer s, or in no orbital, as between the atoms. Most metals' empty p shells aren't projected on, so their neighbours' counts and shares take in part of that weight.", "The empty d shell of Ca is projected on for the shares, and not for the counts.", "The d shell of Ca is wide enough to take in part of the neighbours' states, so its weight at the Fermi level can be too high.", "These states are calculated without spin–orbit coupling, which would split Ir 5d and Ta 5d."], "values": {"filled_shells": {"Ta 5d": {"electrons_per_atom": 3.9, "centre_eV": -3.11, "lower_mark_eV": -5.2, "upper_mark_eV": -0.6}, "Ir 5d": {"electrons_per_atom": 8.1, "centre_eV": -3.33, "lower_mark_eV": -4.8, "upper_mark_eV": -1.9}, "Al 3p": {"electrons_per_atom": 2.3, "centre_eV": -3.78, "lower_mark_eV": -6.0, "upper_mark_eV": -0.8}}, "states_at_the_fermi_level_per_eV_per_atom": 0.69, "mean_states_per_eV_per_atom_in_ranges_from_the_fermi_level": {"−1.5 to 0 eV": 0.43, "−0.3 to 0 eV": 0.49, "0 to 0.3 eV": 0.67, "0 to 1.5 eV": 0.57}, "shares_at_the_fermi_level_percent": {"Ta 5d": 27, "Ir 5d": 23, "Al 3p": 16, "Ca 3d": 11, "the rest": 23}, "states_at_the_fermi_level_per_eV_per_atom_of_its_element": {"Ca 3d": 0.36, "Ta 5d": 0.92, "Ir 5d": 0.4, "Al 3p": 0.56}}, "structure": {"cell": {"a": 4.155, "c": 11.151}, "sites": [["Ca", "2a", 0, 0, 0], ["Ta", "2c", 0, 0.5, 0.25], ["Ir", "4e", 0, 0, 0.3835], ["Al", "2d", 0, 0.5, 0.75]], "relaxed_in": "r²SCAN", "starting_structure": "a calculated one from the Alexandria database"}, "ground_state": {"method": "r²SCAN", "program": "our DFT code", "energy_above_hull_meV_per_atom": 5, "magnetic_order": "none"}, "notes_on_the_results": {"notes": ["Within 1.5 eV of the Fermi level the density of states, per eV and atom and averaged over about 0.1 eV, is highest (0.99) at +0.35 eV. It stays above half of that from −0.13 to +0.93 eV. Within 1.5 eV of the Fermi level it is lowest (0.28) at −0.85 eV."]}, "run_times": {"this_property": ["Our DFT code, r²SCAN single point with density of states, 2 runs (5 atoms, 9×9×9 k-mesh, 17×17×17 k-mesh for the density of states): 57 to 60 s each on 4 vCPUs (AMD EPYC).", "Of these, the runs added for the analysis of the shells (methods run: r²SCAN) used 3.8 vCPU-minutes.", "Of these, the runs added for the analysis of the Fermi level (methods run: r²SCAN) used 4.0 vCPU-minutes.", "A calculation may also rest on runs that weren't added for it."]}}